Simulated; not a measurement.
{"formula": "C6H12N2S2", "space_group": "P2_1/c", "property": "refractive index and optical absorption", "method": {"name": "r²SCAN+rVV10 by independent particles, moved to HSE06's gap, without excitons, local fields, phonons or spin–orbit coupling", "program": "dft", "known_error": "In our tests on three crystals of molecules or rare-gas atoms the refractive index was 6 to 9% too high, partly because their relaxed cells are denser than the measured ones."}, "notes": ["Local fields, which are strong in a molecule or a molecular ion, would lower the index most along its bonds, and can halve the birefringence.", "The onsets rest on HSE06's gap, which is too narrow in such crystals, and leave out excitons, which lower a real edge and so take back much of that error, or reverse it. In our two tests, that gap lay 0.3 and 0.4 eV above the measured edge of absorption.", "Coordinates of k are in the reciprocal axes of the conventional cell.", "The remaining notes are on the crystal's structure and ground state.", "In a crystal of molecules, the gap in r²SCAN+rVV10 was typically 35 to 45% narrower than by G₀W₀ in our tests."], "structure": {"cell": {"a": 9.479, "b": 4.847, "c": 10.156, "beta": 123.11}, "sites": [["C", "4e", 0.0391, 0.1056, 0.0662], ["C", "4e", 0.2405, 0.6196, 0.8036], ["C", "4e", 0.3609, 0.09, 0.3035], ["H", "4e", 0.0422, 0.7128, 0.9695], ["H", "4e", 0.0599, 0.1571, 0.2724], ["H", "4e", 0.2433, 0.6889, 0.248], ["H", "4e", 0.2728, 0.6673, 0.9221], ["H", "4e", 0.3859, 0.2617, 0.3834], ["H", "4e", 0.48, -0.0019, 0.3333], ["N", "4e", 0.071, 0.5016, 0.712], ["S", "4e", 0.2488, 0.2096, 0.1013]], "relaxed_in": "r²SCAN+rVV10", "starting_structure": "a measured one from the Crystallography Open Database"}, "values": {"refractive_index_at_long_wavelengths": 1.77, "electronic_permittivity": 3.14, "refractive_index_at_589_nm": 1.8, "refractive_index_at_589_nm_by_polarisation": {"along b": 1.74, "at 19° from c": 1.8, "at 14° from a": 1.87}, "birefringence_at_long_wavelengths": 0.117, "birefringence_at_589_nm": 0.129, "abbe_number": 40, "onset_of_direct_absorption_at_1_per_μm_eV": 5.4, "onset_above_band_gap_eV": 0.22, "onset_of_direct_absorption_at_10_per_μm_eV": 5.79, "direct_absorption_at_589_nm_per_μm": 0, "efficiency_of_an_ideal_solar_cell_0.5_μm_thick_by_direct_absorption_percent": 0.0}, "ground_state": {"method": "r²SCAN+rVV10", "program": "dft", "energy_above_hull_meV_per_atom": 147, "magnetic_order": "none"}, "notes_on_the_results": {"notes": ["Every transition is moved up by 1.02 eV, which makes the least direct gap 5.25 eV, as in HSE06. The band gap in HSE06 is 5.18 eV, and without phonons nothing is absorbed between the two.", "The transition across r²SCAN+rVV10's least direct gap, at a point near k = (0.06, 0, −0.11), is weak: its Kane energy 2|p|²/m is 0.18 eV, as a mean over polarisations. The first transition at that point whose mean Kane energy is 1 eV or more lies 1.05 eV higher.", "Some polarisation reaches 1 per μm at 5.25 eV, and at 5.57 eV all of them do, a spread of 0.32 eV. The first polarisation lies at 51° from a and the last at 3° from c, 68° apart.", "Up to 12 eV, the mean ε₂, smoothed by 0.1 eV, has 5 peaks, of which the lowest in energy and the most prominent are 2.2 at 6.4 eV, 3.3 at 8.1 eV, 4.3 at 9.0 eV and 3.7 at 10.3 eV.", "The remaining notes are on the crystal's structure and ground state.", "Its volume ends 6% smaller than in the measured structure from which it began. The calculation leaves out thermal and zero-point expansion.", "Another structure of this formula, in space group C2/c, made of separate C₆H₁₀N₂ and SH groups, lies 16 meV per atom below the crystal."]}, "run_times": {"this_property": ["HSE06 single point with band energies (44 atoms, 16 k-points, bands at 6 k-points): 11 s on 16 vCPUs (AMD EPYC).", "r²SCAN+rVV10 single point with independent-particle optics (44 atoms, 48 k-points, 158 bands, k·p interpolation between the k-points): 25 s on 16 vCPUs (AMD EPYC).", "r²SCAN+rVV10 single point with independent-particle optics (44 atoms, 48 k-points, 1 k-point for the optics, 65 empty bands): 17 s on 16 vCPUs (AMD EPYC).", "Together these used 14 vCPU-minutes."]}}